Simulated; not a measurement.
{"formula": "RbLi2Mg2F7", "space_group": "I4/mmm", "property": "effective masses", "method": {"name": "r²SCAN without spin–orbit coupling or phonons, as the bare bands' conductivity masses, averaged over each edge's carriers at 300 K", "program": "The DFT code and BoltzTraP2 26.3.1", "known_error": "We have no test on bands as narrow as its holes', whose masses depend strongly on the functional, and whose real carriers often hop as small polarons, while in our tests the electrons' masses of 12 semiconductors were 8% off HSE06's."}, "notes": ["A carrier's mass is the harmonic mean over directions.", "The distance to the next band is the least at one k-point, among the states within 0.1 eV of the edge.", "Values are capped at 50 mₑ. A heavier mass is only rough, and the interpolation's noise can make it far too light.", "Coordinates of k are in the reciprocal axes of the conventional cell.", "The remaining notes are on the crystal's structure and ground state.", "The gap of a halide in r²SCAN is typically 25 to 35% too narrow, by our tests."], "values": {"electron_mass_mₑ": 0.56, "electron_masses_by_direction_mₑ": {"in the ab plane": 0.53, "along c": 0.63}, "electron_density_of_states_mass_mₑ": 0.56, "effective_density_of_conduction_states_at_300_K_per_cm3": 1e+19, "conduction_bottom_at": "Γ", "distance_to_the_next_conduction_band_eV": 1.86, "hole_mass_mₑ": 3.5, "hole_masses_by_direction_mₑ": {"in the ab plane": 2.3, "along c": "over 50"}, "hole_density_of_states_mass_mₑ": 7.4, "effective_density_of_valence_states_at_300_K_per_cm3": 5e+20, "valence_top_at": "zone-boundary point k = (0.5, 0.5, 0)", "distance_to_the_next_valence_band_eV": 0.0}, "structure": {"cell": {"a": 4, "c": 16.723}, "sites": [["Rb", "2a", 0, 0, 0], ["Li", "4d", 0, 0.5, 0.25], ["Mg", "4e", 0, 0, 0.3805], ["F", "2b", 0, 0, 0.5], ["F", "4e", 0, 0, 0.263], ["F", "8g", 0, 0.5, 0.1248]], "relaxed_in": "r²SCAN", "starting_structure": "a calculated one from the Alexandria database"}, "ground_state": {"method": "r²SCAN", "program": "dft", "energy_above_hull_meV_per_atom": 16, "magnetic_order": "none"}, "notes_on_the_results": {"notes": ["Holes, whose edge lies at the zone-boundary point k = (0.5, 0.5, 0): 2.31 mₑ in the ab plane and 3900 along c, with a harmonic mean of 3.46. Their density-of-states mass, with all bands and valleys, is 7.36 mₑ. At the edge's own wavevector, the next band lies 0.01 eV lower. Among the states within 0.1 eV of the edge, that vertical distance falls to zero."]}, "run_times": {"this_property": ["r²SCAN single point with band energies, 3 runs (12 atoms, 64 k-points): from 6 s (bands at 1 k-point) to 12 s (bands at 58 k-points) on 4 vCPUs (Intel Xeon), summing to 26 s.", "r²SCAN single point with band energies, 3 runs (12 atoms, 64 k-points): from 7 s to 8 s (both of those: bands at 320 k-points) on 16 vCPUs (Intel Xeon), summing to 23 s.", "BoltzTraP2, band interpolation and Boltzmann transport (12 atoms, 5 bands, 212 irreducible k-points): 6 s on 4 vCPUs (AMD EPYC).", "Together these used 8.3 vCPU-minutes."]}}